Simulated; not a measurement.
{"film": "amorphous In–Ga–Zn oxide (In:Ga:Zn = 1:2:1)", "defect": "one added H", "method": "Plane-wave PAW DFT in VASP 6.6.1, with the potentials In_d, Ga_d_GW, Zn, O and H, at 450 eV, in a periodic amorphous cell of about 72 metal atoms, made self-consistent at the one k-point (¼, ¼, ¼). Each run begins with a rough one in PBEsol, which in a charged cell gives a BRMIX warning, as it starts from neutral atoms. Every run is a single point at a structure that r²SCAN relaxed in our DFT code, in a cell that a learned potential had quenched. A defect's structure is a minimum from a search about one site. It needn't be the lowest there, nor its charge the stable one. The cell has one defect for about 100 O, and a uniform background cancels any charge. Its O are matched to the perfect film's by the least movement, which also names any vacant site, and a distance from the defect is from the nearest of that site and its H. r²SCAN and LAK are meta-GGAs, and HSE06 is a screened hybrid. A shift is a core electron's binding energy, as XPS sees it, less its element's mean in the perfect cell. An initial-state shift has no hole, and is that of the depth of r²SCAN's 1s level, for the metals too. A shift with the hole comes from the cost in total energy of taking an electron from one atom's O 1s, In 3d, Ga 2p or Zn 2p shell and out of the cell, while the valence electrons relax, without spin, and the atoms and the other core electrons are held. That cost less the 1s level's depth is set against its mean over eight O, or two atoms of that metal, drawn at random from the perfect cell, and the difference is added to the initial-state shift. A defect's cell is aligned with the perfect one on the levels of the half of the atoms that lie furthest from the defect. The atoms described are any hydroxyl's O, the nearest metal to any H on metal and, where electrons are trapped, the nearby metal or pair of metals whose spheres gain most s electrons in r²SCAN. Beside an H, those must also match the metals that hold the electrons in our DFT code. If that leaves no O or no metal, the most changed one is added, which is that within 4 Å whose 1s level the defect moves most, up or down. In, Ga and Zn count as bonded to O within 2.65, 2.35 and 2.5 Å, and to H within 2.45, 2.2 and 2.25, and H to O within 1.3.", "film's_making": "The film is modelled by 8 cubic, periodic and stoichiometric cells of 171 atoms, with no surface and no hydrogen of their own. A learned potential cooled each from a melt, at 10 K/ps from 1,900 to 700 K, at no pressure. r²SCAN relaxed the cells to zero pressure, though a cube keeps a shear stress of about 1 GPa, and aged them: it put a vacancy (neutral, and +2) or a proton at each O, or a hydride beside each metal atom, relaxed, undid that and relaxed again, and kept any form that was over 0.04 eV lower with no O–O or metal–metal bond. A wider search can still find lower ones. A sputtered or ALD film isn't made so, and its structure may differ.", "known_errors": "An initial-state shift can have the wrong sign beside a defect: in our first 450 or so defects, r²SCAN's hole added 0.4 to 1.0 eV at a hydroxyl, and took 0.3 to 1.0 eV from a metal with trapped electrons, 0.2 ± 0.1 from a hydride's metal and 0.1 ± 0.2 from an O beside a vacancy. Beside a charged defect that was alone, with no free carriers, the shifts would be roughly 0.2 eV higher for each positive charge and lower for each negative one, which can be 100% of them, and that isn't added. The few drawn atoms leave the zero of the shifts with a hole unsure by about 0.04 eV, or 8% of a shift of 0.5 eV. In five defects' cells, a cutoff of 600 eV or four k-points moved r²SCAN's shifts by at most 0.01 eV, or 2% of their mean size. Between gases, such shifts were within about 5% of those of PySCF with all electrons, though each metal had only two or three gases. No larger cell was tried, and no second code has repeated a film.", "lab_check": "Against hydroxyls' measured O 1s shifts in eight crystalline hydroxides and oxyhydroxides, r²SCAN's were 14% (0.16 eV) off on average, mostly too small, which passes our bar of 25%. LAK's and HSE06's were 12% off. In amorphous InGaZnO₄, ZnGa₂O₄ and ZnAl₂O₄, seven separations of O 1s from a metal's line, less the same in that metal's own oxide, were 92% (0.23 eV) off in r²SCAN, which misses that bar, though the sources themselves scatter by 0.1 to 0.3 eV. The shifts of metal–metal bonds in GaSe and InSe had the right sign and were 33% too small, but are too few for a test. No shift at a vacancy or a hydride was checked.", "series": "XPS shifts: added H atoms in amorphous In–Ga–Zn oxide (In:Ga:Zn = 1:2:1)", "cell": {"name": "cell 8, site 164", "atoms_with_no_defect": "In18 Ga36 Zn18 O99", "side_Å": 12.93, "film's_density_g/cm³": 5.66}, "charge": "+1", "hydrogen_is": "a hydroxyl", "atoms_within_4_Å_of_the_defect_or_described_below,_by_their_numbers_in_this_cell,_xyz_in_Å": "H 171: 0.00 0.00 0.00; O 157: 0.47 -0.86 -0.15; O 129: -1.49 1.01 0.20; Zn 59: -0.97 -1.86 -1.20; Ga 23: 0.24 -1.98 1.52; O 160: 1.97 1.59 0.19; In 12: 2.44 -0.49 -0.96; O 100: -1.56 -2.10 0.75; O 131: 0.84 -0.65 2.58; Zn 54: -2.70 -0.43 0.77; O 164: -1.36 -0.46 -2.51; Zn 61: 2.21 0.57 1.79; Zn 64: -2.30 1.11 -1.60; O 163: 1.56 -0.31 -2.80; Ga 33: -2.15 2.64 0.80; O 150: 3.35 -0.88 0.92; O 141: 1.62 -3.18 1.01; O 159: -3.55 -0.52 -1.06; In 1: 1.14 3.41 1.18; Ga 50: -0.03 -0.55 -3.80; O 90: -0.84 3.13 2.09", "about_this_form": ["The perfect film here is a lower form of the cell, to which the search for this defect led, though the drawn atoms are the first form's."], "atoms": [{"line": "O 1s of atom 157", "is": "a hydroxyl's O", "neighbours_(and_how_many_O_each_metal_has)": "Ga at 2.03 Å (5 O), Zn at 2.04 Å (4 O), In at 2.16 Å (6 O); H at 0.994 Å", "from_the_defect_Å": 0.99, "in_the_perfect_film": "Ga at 1.92 Å (5 O), Zn at 1.96 Å (4 O), Zn at 2.08 Å (4 O), In at 2.11 Å (6 O)", "moved_from_there_Å": 1.15, "initial-state_shift_in_r²SCAN_eV": 1.14, "of_which_the_change_from_the_perfect_film_eV": 1.01, "shift_with_the_hole_eV": {"r²SCAN": 1.75, "LAK": 1.85, "HSE06": 1.78}}, {"line": "Zn 2p of atom 59", "is": "the most changed metal within 4 Å", "neighbours": "O at 1.91, 1.96, 2.04 and 2.05 Å; nearest metal Ga at 2.98 Å", "from_the_defect_Å": 2.41, "in_the_perfect_film": "O at 1.95, 1.96, 1.96 and 2.03 Å; nearest metal Zn at 2.96 Å", "moved_from_there_Å": 0.08, "initial-state_shift_in_r²SCAN_eV": 0.83, "of_which_the_change_from_the_perfect_film_eV": 0.43, "shift_with_the_hole_eV": {"r²SCAN": 0.94, "LAK": 0.97, "HSE06": 0.97}}], "other_atoms_within_4_Å": {"columns": "the atom (and its neighbours), its distance from the defect in Å, its initial-state shift in r²SCAN, and the change in that from the perfect film, in eV", "rows": ["O 129 (GaZn2) 1.81 0.10 0.30", "Ga 23 (5 O) 2.51 0.52 0.30", "O 160 (In2GaZn) 2.54 -0.01 -0.21", "In 12 (6 O) 2.67 0.07 0.15", "O 100 (Ga2Zn2) 2.72 0.90 0.30", "O 131 (Ga2Zn) 2.79 0.13 0.05", "Zn 54 (4 O) 2.84 0.29 0.18", "O 164 (Ga2Zn2) 2.89 0.89 0.05", "Zn 61 (4 O) 2.90 0.27 -0.04", "Zn 64 (5 O) 3.01 0.53 0.11", "O 163 (InGa2) 3.23 0.25 0.12", "Ga 33 (5 O) 3.49 0.11 0.13", "O 150 (In2GaZn) 3.59 0.41 0.04", "O 141 (InGa2Zn, was InGa2) 3.71 0.73 0.99", "O 159 (Ga2Zn2) 3.75 0.20 0.09", "In 1 (5 O) 3.78 0.15 -0.18", "Ga 50 (4 O) 3.84 0.71 0.20", "O 90 (In3Ga) 3.86 0.22 0.02"]}, "initial-state_shifts_in_r²SCAN_of_the_cell's_98_O_other_than_a_hydroxyl's": {"mean_change_from_the_perfect_film_of_the_10_within_4_Å_eV": 0.18, "greatest_eV": {"here": 0.9, "at_the_same_sites_in_the_perfect_film": 0.84}, "number_over_+0.8_eV": {"here": 3, "at_the_same_sites_in_the_perfect_film": 1}}, "rough_addition_to_the_shifts_beside_the_defect_if_it_were_alone,_with_no_background_or_free_carriers,_as_a_point_charge_in_the_film's_calculated_static_permittivity_eV": 0.21, "mean_seconds_for_one_hole_on_16_vCPUs,_with_the_last_two_starting_from_r²SCAN's_orbitals": {"the start in PBEsol": 419, "r²SCAN": 497, "LAK": 540, "HSE06": 2965}, "run_times": ["r²SCAN ground state, with core levels and field gradients, in VASP, 2 runs (171 to 172 atoms): 611 to 1,100 s each on 16 vCPUs (AMD EPYC, Intel Xeon).", "single points with a core hole in r²SCAN, then LAK, then HSE06, in VASP, 2 runs (172 atoms): 4,147 to 4,699 s each on 16 vCPUs (AMD EPYC, Intel Xeon).", "LAK ground state, with core levels and field gradients, in VASP (172 atoms): 781 s on 16 vCPUs (Intel Xeon).", "HSE06 ground state, with core levels and field gradients, in VASP (172 atoms): 3,402 s on 16 vCPUs (AMD EPYC)."]}